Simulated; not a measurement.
{"film": "amorphous Ga–Zn oxide (Ga:Zn = 1:1)", "defect": "one H in an oxygen vacancy", "method": "Plane-wave PAW DFT in VASP 6.6.1, with the potentials In_d, Ga_d_GW, Zn, O and H, at 450 eV, in a periodic amorphous cell of about 72 metal atoms, made self-consistent at the one k-point (¼, ¼, ¼). Each run begins with a rough one in PBEsol, which in a charged cell gives a BRMIX warning, as it starts from neutral atoms. Every run is a single point at a structure that r²SCAN relaxed in our DFT code, in a cell that a learned potential had quenched. A defect's structure is a minimum from a search about one site. It needn't be the lowest there, nor its charge the stable one. The cell has one defect for about 100 O, and a uniform background cancels any charge. Its O are matched to the perfect film's by the least movement, which also names any vacant site, and a distance from the defect is from the nearest of that site and its H. r²SCAN and LAK are meta-GGAs, and HSE06 is a screened hybrid. A quadrupole coupling, as NMR sees it, is C_Q = eQV_zz/h, where V_zz is the largest principal value in size of the electric field gradient at the nucleus, with the atoms at rest and no spin. η is that tensor's asymmetry, from 0 to 1, and near 1 the sign of C_Q means little. Q is 2.85783 for ²H, −25.58 for ¹⁷O, 772 for ¹¹⁵In, 107 for ⁷¹Ga and 122 for ⁶⁷Zn, in mb (Pyykkö, Mol. Phys. 116, 1328, 2018), the last good to 8%. The cores are frozen, so their polarisation is left out. The atoms described are any H, any hydroxyl's O, the nearest metal to any H on metal and, where electrons are trapped, the nearby metal or pair of metals whose spheres gain most s electrons in r²SCAN. Beside an H, those must also match the metals that hold the electrons in our DFT code. If that leaves no O or no metal, the most changed one is added, which is that within 4 Å whose 1s level the defect moves most, up or down. In, Ga and Zn count as bonded to O within 2.65, 2.35 and 2.5 Å, and to H within 2.45, 2.2 and 2.25, and H to O within 1.3.", "film's_making": "The film is modelled by 8 cubic, periodic and stoichiometric cells of 162 atoms, with no surface and no hydrogen of their own. A learned potential cooled each from a melt, at 10 K/ps from 1,900 to 700 K, at no pressure. r²SCAN relaxed the cells to zero pressure, though a cube keeps a shear stress of about 1 GPa, and aged them: it put a vacancy (neutral, and +2) or a proton at each O, or a hydride beside each metal atom, relaxed, undid that and relaxed again, and kept any form that was over 0.04 eV lower with no O–O or metal–metal bond. A wider search can still find lower ones. A sputtered or ALD film isn't made so, and its structure may differ.", "known_errors": "Against PySCF's r²SCAN with all electrons in 11 small molecules, the gradients at In, Ga and Zn were on average 10 to 12% too small with the usual potentials, and 2 to 4% with semicore ones, which free the next s and p shells. With either they were about 4% too small at O, and 3% too large at H. In four cells of amorphous InGaZnO₄, semicore potentials raised In's by 10%, Ga's by 9% and Zn's by 4%. No value here is corrected for that. In five defects' cells with the usual potentials, a cutoff of 600 eV or four k-points moved an element's in r²SCAN by under 1% on average. No larger cell was tried, and no second code has repeated a film.", "lab_check": "Against seven measured couplings of Zn, Ga and O in crystalline oxides and hydroxides, r²SCAN's median miss was 20%, which misses our bar of 15%, LAK's 20% and HSE06's 18%. r²SCAN's were 20 to 26% too small at three Ga, 43% at the one Zn, and up to 17% too large at three O. With semicore potentials, which we tried afterwards, its median miss was 18%. We found none at In or H, or in a film.", "series": "Quadrupole couplings: single H atoms in oxygen vacancies in amorphous Ga–Zn oxide (Ga:Zn = 1:1)", "cell": {"name": "cell 2, site 115, from a later search", "atoms_with_no_defect": "Ga36 Zn36 O90", "side_Å": 12.53, "film's_density_g/cm³": 5.17}, "charge": "−1", "hydrogen_is": "H on metal", "metals_about_the_vacant_site_in_the_perfect_film": "Ga2Zn", "atoms_within_4_Å_of_the_defect_or_described_below,_by_their_numbers_in_this_cell,_xyz_in_Å": "the vacant site: 0.06 -2.50 -1.15; H 161: 0.00 0.00 0.00; Ga 17: 1.05 -2.32 -0.08; Zn 41: -0.32 -0.63 1.49; Zn 50: 0.36 1.60 -0.45; O 152: 1.59 -1.76 -1.76; Zn 49: -1.06 -3.51 -0.04; Ga 32: 0.49 -2.24 -3.18; O 90: 1.79 -1.22 1.32; O 127: -1.57 2.07 -0.24; O 103: -1.24 -2.73 -3.40; O 123: -2.34 -0.26 1.44; O 136: 1.90 2.12 0.74; Ga 33: 2.72 0.43 1.30; O 121: 2.32 -3.63 0.57; O 144: 1.72 1.64 -2.00; O 156: -2.54 -4.28 -1.21; Ga 21: -2.46 1.60 1.29; O 87: 1.44 -3.69 -3.83; O 149: -0.38 -5.46 0.28; Ga 30: 1.50 -5.28 0.16; O 160: 0.01 -0.56 3.38; Zn 52: 2.26 -0.13 -2.64; Zn 43: -2.02 -4.45 -3.19; O 97: 0.78 -0.69 -4.07; O 119: -2.29 -3.09 1.45; O 158: -1.89 0.49 -3.02; Zn 59: -2.75 1.72 -1.72; O 145: 1.89 -5.65 -1.58; Zn 40: -2.46 -1.26 -3.55; O 135: 3.70 0.29 -0.26; Ga 26: 2.69 -4.60 -2.86; O 150: -1.75 2.07 2.92; Ga 1: -3.43 -1.68 1.19", "about_this_form": ["Its H is bonded as at charge +1, and metals nearby trap the two further electrons. Except in Ga-rich films with no In, such forms nearly always lie over their site's form at +1 in HSE06, even with the Fermi level at the conduction edge."], "nuclei": [{"nucleus": "²H of atom 161", "is": "an H on metal", "neighbours_(and_how_many_O_each_metal_has)": "Zn at 1.65 Å (3 O), Zn at 1.70 Å (3 O); nearest O at 2.54 and 2.60 Å", "C_Q_MHz": {"r²SCAN": 0.066, "LAK": 0.068, "HSE06": 0.069}, "η": {"r²SCAN": 0.3, "LAK": 0.3, "HSE06": 0.31}}, {"nucleus": "¹⁷O of atom 119", "is": "the most changed O within 4 Å", "neighbours_(and_how_many_O_each_metal_has)": "Ga at 1.83 Å (4 O), Ga at 1.84 Å (4 O), Zn at 1.97 Å (3 O)", "from_the_defect_Å": 3.55, "in_the_perfect_film": "Ga at 1.91 Å (4 O), Ga at 1.92 Å (4 O), Zn at 1.98 Å (4 O), Zn at 2.25 Å (4 O)", "moved_from_there_Å": 0.53, "in_the_perfect_film_in_r²SCAN": {"C_Q_MHz": 2.39, "η": 0.46}, "C_Q_MHz": {"r²SCAN": 4.89, "LAK": 4.6, "HSE06": 5.07}, "η": {"r²SCAN": 0.64, "LAK": 0.65, "HSE06": 0.66}}, {"nucleus": "⁶⁷Zn of atom 41", "is": "the nearest metal to an H on metal", "neighbours": "O at 1.92, 2.06 and 2.19 Å; H at 1.65 Å; nearest metal Ga at 2.68 Å", "from_the_defect_Å": 1.65, "in_the_perfect_film": "O at 1.92, 1.96, 1.96 and 2.25 Å; nearest metal Zn at 2.96 Å", "moved_from_there_Å": 0.45, "in_the_perfect_film_in_r²SCAN": {"C_Q_MHz": 29.7, "η": 0.44}, "C_Q_MHz": {"r²SCAN": 41.3, "LAK": 42.0, "HSE06": 41.5}, "η": {"r²SCAN": 0.58, "LAK": 0.59, "HSE06": 0.62}}, {"nucleus": "⁷¹Ga of atom 17", "is": "a metal with a share of the trapped electrons", "neighbours": "O at 1.85, 1.92 and 1.94 Å; nearest metal Zn at 2.43 Å", "from_the_defect_Å": 1.47, "in_the_perfect_film": "O at 1.77, 1.85, 1.86 and 1.90 Å; nearest metal Ga at 3.07 Å", "moved_from_there_Å": 0.75, "s_electrons_gained_in_r²SCAN": 0.1, "in_the_perfect_film_in_r²SCAN": {"C_Q_MHz": -16.7, "η": 0.32}, "C_Q_MHz": {"r²SCAN": 22.3, "LAK": 23.0, "HSE06": 23.4}, "η": {"r²SCAN": 0.75, "LAK": 0.81, "HSE06": 0.77}}, {"nucleus": "⁶⁷Zn of atom 49", "is": "a metal with a share of the trapped electrons", "neighbours": "O at 1.97, 2.03 and 2.09 Å; nearest metal Ga at 2.43 Å", "from_the_defect_Å": 1.87, "in_the_perfect_film": "O at 1.93, 1.94, 1.97 and 1.98 Å; nearest metal Zn at 2.92 Å", "moved_from_there_Å": 0.24, "s_electrons_gained_in_r²SCAN": 0.09, "in_the_perfect_film_in_r²SCAN": {"C_Q_MHz": -6.9, "η": 0.79}, "C_Q_MHz": {"r²SCAN": -21.4, "LAK": -22.2, "HSE06": -22.8}, "η": {"r²SCAN": 0.83, "LAK": 0.81, "HSE06": 0.8}}], "other_atoms_within_4_Å": {"columns": "the atom (and its neighbours), its distance from the defect in Å, C_Q in MHz in the perfect film in r²SCAN, the same here in r²SCAN, LAK and HSE06, and η here in r²SCAN", "rows": ["Zn 50 (3 O and 1 H, was 3 O) 1.70 43.9 -19.3 -19.3 -20.0 0.16", "O 152 (Ga2Zn, was GaZn2) 1.81 -4.41 4.50 4.20 4.69 0.23", "Ga 32 (4 O) 2.09 -6.6 18.6 18.7 19.4 0.74", "O 90 (Ga3Zn, was Ga2Zn) 2.54 4.65 3.64 3.47 3.77 0.92", "O 127 (GaZn2) 2.60 5.79 5.92 5.60 6.04 0.70", "O 103 (GaZn2) 2.61 3.67 4.67 4.34 4.82 0.62", "O 123 (Ga2Zn) 2.76 5.06 5.04 4.72 5.20 0.61", "O 136 (GaZn3) 2.93 3.35 -3.10 -2.99 -3.21 0.92", "Ga 33 (4 O) 3.04 -16.6 22.7 22.9 23.4 0.86", "O 121 (Ga3) 3.06 6.07 -4.78 -4.57 -4.96 0.97", "O 144 (Zn4) 3.11 -2.80 -2.00 -1.94 -2.05 0.42", "O 156 (GaZn3) 3.15 3.08 -3.76 -3.61 -3.89 0.65", "Ga 21 (4 O) 3.20 -16.5 -18.3 -18.2 -19.2 0.23", "O 87 (Ga3) 3.24 6.10 5.73 5.30 5.97 0.45", "O 149 (GaZn3) 3.31 3.63 -3.27 -3.08 -3.42 0.65", "Ga 30 (4 O) 3.40 -16.3 -15.9 -15.9 -16.4 0.82", "O 160 (Zn4) 3.43 3.07 1.99 1.90 2.03 0.50", "Zn 52 (4 O) 3.48 -13.8 24.4 24.9 24.9 0.48", "Zn 43 (4 O) 3.51 -23.9 -23.1 -23.3 -24.3 0.56", "O 97 (Ga2Zn) 3.51 6.10 5.09 4.74 5.27 0.76", "O 158 (GaZn2) 3.59 5.49 5.22 4.97 5.32 0.54", "Zn 59 (5 O) 3.67 34.7 34.9 35.5 35.3 0.29", "O 145 (Ga2Zn) 3.67 6.07 5.81 5.43 5.98 0.40", "Zn 40 (4 O) 3.70 -21.0 23.9 24.3 24.4 0.66", "O 135 (Ga2Zn) 3.72 4.72 3.78 3.53 3.96 0.85", "Ga 26 (4 O) 3.78 14.1 12.8 12.8 13.3 0.34", "O 150 (Ga2Zn2) 3.98 3.62 2.96 2.75 3.08 0.63", "Ga 1 (4 O) 4.00 16.4 -10.1 -10.1 -10.4 0.51"]}, "run_times": ["r²SCAN ground state, with core levels and field gradients, in VASP, 2 runs (162 atoms): 400 to 498 s each on 16 vCPUs (Intel Xeon).", "LAK ground state, with core levels and field gradients, in VASP (162 atoms): 595 s on 16 vCPUs (AMD EPYC).", "HSE06 ground state, with core levels and field gradients, in VASP (162 atoms): 3,596 s on 16 vCPUs (AMD EPYC)."]}